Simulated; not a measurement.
{"formula": "SrMoO3(HAsO4)·H2O", "space_group": "C2/c", "property": "relaxed structure and formation energy", "method": {"name": "r²SCAN", "program": "dft", "known_error": "On oxides and halides in our tests, it missed measured formation enthalpies by 0.07 eV per atom and volumes by 1% on average. Its competing phases and elements may have used any of our builds. Put on one zero, their energies agreed within 0.13 meV per atom in nine of ten, but about one magnetic run in fifty ended in another state."}, "notes": ["DFT took every step of the relaxation. No distortion of lower symmetry was looked for, except any that an order of spins or orbitals brings, so the crystal may be unstable against one.", "The hull is built from a list of measured and predicted phases of these elements, in the same method. Most of those were relaxed by a learned potential and then loosely by DFT, which in a few left the potential's cell as it was.", "In our tests the cohesive energies of 22 transition metals missed by 0.4 eV per atom on average, and a compound carries its elements' errors in proportion.", "The formation energy leaves out zero-point energy, which matters with so much hydrogen.", "A label such as H1 counts that element's sites, in the structure's order.", "In a wide-gap oxide of Ti, V, Nb, Ta, Mo or W, the gap in r²SCAN is typically 0 to 15% below the measured edge of absorption, by our tests."], "caution": "Some of these results are doubtful; see the notes after them.", "structure": {"cell": {"a": 15.667, "b": 9.981, "c": 9.781, "beta": 116.8}, "sites": [["Sr", "8f", 0.0947, 0.2163, 0.1214], ["Mo", "8f", 0.1473, 0.3956, 0.7683], ["H", "8f", 0.0672, 0.1386, 0.6683], ["H", "8f", 0.1187, 0.2668, 0.4558], ["H", "8f", 0.1306, 0.1139, 0.4606], ["As", "8f", 0.2049, 0.0671, 0.8529], ["O", "8f", 0.0594, 0.3093, 0.6111], ["O", "8f", 0.0859, 0.0468, 0.7088], ["O", "8f", 0.0936, 0.1871, 0.3939], ["O", "8f", 0.124, 0.3435, 0.9175], ["O", "8f", 0.113, 0.4376, 0.2421], ["O", "8f", 0.2006, 0.0551, 1.0213], ["O", "8f", 0.2357, 0.2113, 0.8006], ["O", "8f", 0.2562, 0.0721, 0.3267]], "relaxed_in": "r²SCAN", "before_relaxation": {"source": "a calculated one from the Materials Project", "space_group": "C2/c", "cell": {"a": 15.634, "b": 10.406, "c": 9.917, "beta": 120.78}, "sites": [["Sr", "8f", 0.0899, 0.2297, 0.1253], ["Mo", "8f", 0.1521, 0.408, 0.7719], ["H", "8f", 0.0163, 0.1157, 0.679], ["H", "8f", 0.1248, 0.2634, 0.4725], ["H", "8f", 0.1355, 0.114, 0.4643], ["As", "8f", 0.188, 0.0824, 0.8228], ["O", "8f", 0.0591, 0.3669, 0.5788], ["O", "8f", 0.0605, 0.0612, 0.6623], ["O", "8f", 0.097, 0.189, 0.4026], ["O", "8f", 0.1129, 0.3332, 0.8926], ["O", "8f", 0.1343, 0.426, 0.2865], ["O", "8f", 0.1845, 0.0719, 0.9916], ["O", "8f", 0.2284, 0.2199, 0.7801], ["O", "8f", 0.2349, 0.0556, 0.2924]]}}, "values": {"formation_energy_eV_per_atom": -1.804, "energy_above_hull_meV_per_atom": 44, "cohesive_energy_eV_per_atom": 4.66, "band_gap_eV": 3.7, "gap_is_direct": true, "least_direct_gap_eV": 3.7, "density_g_per_cm3": 3.79, "volume_Å3_per_atom": 12.19, "magnetic_order": "none", "dimensions_of_bonding": 3, "is_polar": false, "nearest_neighbours_Å": {"H–O": 0.97, "As–O": 1.67, "Mo–O": 1.73, "Sr–O": 2.46}, "neighbours": {"Sr": "9 O at 2.46 to 2.90 Å", "Mo": "6 O (3 at 1.73 to 1.76 and 3 at 2.13 to 2.39 Å) [MoO₆ octahedron, uneven bonds, angles 71 to 106°]", "H1 and H3": "1 O at 0.98 to 0.99 Å, facing 1 O at 1.78 to 1.95 Å (O–H···O 159 to 168°)", "H2": "1 O at 0.97 Å, facing 1 O at 2.15 Å (O–H···O 115°)", "As": "4 O (1 at 1.67, 2 at 1.68 and 1 at 1.77 Å) [AsO₄ tetrahedron, angles 101 to 120°]", "O1, O4 and O5": "1 Mo at 1.73 to 1.76 Å and 1 Sr at 2.46 to 2.63 Å", "O2": "1 H at 0.99 Å, 1 As at 1.77 Å and 1 Sr at 2.78 Å", "O3": "2 H at 0.97 and 0.98 Å (104° apart) and 2 Sr at 2.69 and 2.90 Å (Sr–O–Sr 114°)", "O6 and O7": "1 As at 1.67 to 1.68 Å, 1 Mo at 2.24 to 2.39 Å (As–O–Mo 111 to 120°) and 1 Sr at 2.52 to 2.79 Å", "O8": "1 As at 1.68 Å, 1 Mo at 2.13 Å (As–O–Mo 132°) and 1 Sr at 2.81 Å"}, "shortest_distances_of_other_pairs_Å": {"Sr–Mo": 3.85}, "lowest_mixture_of_other_formulas": [{"formula": "MoO3·2H2O", "space_group": "P2_1/c", "share_of_atoms": 0.357, "formation_energy_eV_per_atom": -1.457, "structure_is_from": "the Materials Project"}, {"formula": "SrAs2O6", "space_group": "P6_3/mcm", "share_of_atoms": 0.321, "formation_energy_eV_per_atom": -1.934, "structure_is_from": "the Materials Project"}, {"formula": "SrMoO4", "space_group": "I4_1/a", "share_of_atoms": 0.214, "formation_energy_eV_per_atom": -2.772, "structure_is_from": "the Materials Project"}, {"formula": "H2O", "space_group": "Cmc2_1", "share_of_atoms": 0.107, "formation_energy_eV_per_atom": -1.045, "structure_is_from": "the Materials Project"}], "energy_above_that_mixture_meV_per_atom": 44}, "notes_on_the_results": {"notes": ["The crystal's relaxation moved far from the starting structure.", "Through its 9 O, Sr shares a face with 1 Mo, edges with 1 Sr and 1 As, and corners with 3 Mo and 2 As. Through its 6 O, Mo shares a face with 1 Sr, and corners with 3 Sr and 3 As. Through its 4 O, As shares an edge with 1 Sr, and corners with 2 Sr and 3 Mo.", "Started from a learned potential's guess instead, DFT ends with 56 of the 56 atoms over 0.15 Å from the places that are given, by up to 0.85 Å for H, in a cell that is strained by up to 8%. That is 174 meV higher for all 56 atoms together.", "The formation energy is relative to fcc Sr (ferromagnetic in r²SCAN, unlike the real metal; the moments lower that metal by about 8 meV per Sr atom), bcc Mo, H₂ molecules, black As (not its usual form) and O₂ molecules.", "Another structure of this formula, one from the Materials Project in space group C2/c too, lies 3 meV per atom above the crystal, which counts as a tie, and its volume is about 2% smaller.", "No moments survive from a start with parallel spins.", "The band gap is direct, at Γ. The valence bands are as high at the zone-boundary point k = (0.5, 0.5, −0.5), to within 0.01 eV. Here k is in the reciprocal axes of the conventional cell."]}, "run_times": {"relaxation_and_ground_state": ["The learned potential PET-MAD, first guess at the structure, which DFT may not use (56 atoms): 34 s on 4 vCPUs (AMD EPYC).", "r²SCAN single point, 4 runs (56 atoms): from 16 s to 27 s (both of those: 60 k-points) on 16 vCPUs (AMD EPYC), summing to 85 s.", "r²SCAN relaxation, 3 runs (56 atoms): from 27 s (16 k-points, 10 steps) to 29 s (18 k-points, 7 steps) on 16 vCPUs (AMD EPYC), summing to 85 s.", "r²SCAN single point with band energies, 2 runs (56 atoms, 18 k-points): 20 s (bands at 13 k-points) and 39 s (bands at 52 k-points) on 16 vCPUs (AMD EPYC).", "Together these used 63 vCPU-minutes."]}}